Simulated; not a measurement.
{"material": "amorphous Ta₄₅Nb₃₁Hf₁₈Al₆ oxide", "family": "amorphous high-κ oxides", "design": {"base": "Ta", "second": "Al", "second_percent": 6, "third": "Nb", "third_percent": 31, "fourth": "Hf", "fourth_percent": 18, "nitrogen": 0}, "nominal_atomic_percent": {"Al": 1.79, "Hf": 5.37, "Nb": 9.25, "O": 70.15, "Ta": 13.43}, "method": "One cell of this glass, which learned potentials quenched from the melt and DFT then relaxed. One cell's values scatter about the glass's. Springs kept the hot anions from pairing. So fast a quench leaves more disorder than a real glass has, and the composition may really crystallise or unmix. VASP then calculated the cells in r²SCAN+rVV10 at one k-point, without spin. A cell counts as relaxed if no force is over 0.15 eV/Å. A learned potential proposes how the ions follow a strain or a field, and directions in which it slides are pinned. That can leave one cell's modulus a fifth too high. The moduli are Voigt's averages, an upper bound. Neighbours are counted within 1.32 times the cation's usual distance to its three nearest anions, and their means are over the cations. The mean bond length averages each kind of bond's median. The formation energy is from the elements' crystals and molecules, whose runs had their own cutoff and k-meshes, with no correction. The electrons' responses are plain r²SCAN's. The spectrum is of independent electrons on a finer mesh, with the empty bands raised by HSE06's shift. Tauc's line is fitted where α is 30,000 to 200,000 per cm, and no gap is given where it ends well below the cells' lowest transitions. The index is at 633 nm, from ε∞ in a finite field, with that spectrum's dispersion.", "check_against_measurements": {"summary": "Against measurements on dense films and bulk glasses of oxides and oxynitrides, this method's mean error, and its root-mean-square error in a change, were: density 1% low and 5% (45 cases); Young's modulus 18% low and 21% (29 cases); index 1% high and 3% (34 cases); dielectric constant κ 3% low and 37% (76 cases); Tauc gap 13% low and 23% (31 cases, and 1 with no value). Over amorphous materials of all sorts, they were 1% high and 2% for 50 bond lengths, and 1% high and 13% for 53 coordination numbers. No formation energy or thermal conductivity was compared.", "properties": {"density": {"bar": "met", "least_change_taken_as_resolved": "12%"}, "Young's modulus": {"bar": "missed, with an error in a change of 21% (23% among films), against a bar of 11% and 64% for predicting no change", "least_change_taken_as_resolved": "26%"}, "refractive index": {"bar": "missed, with an error in a change of 4.1% among films, against a bar of 3.5% and 19% for predicting no change", "least_change_taken_as_resolved": "7%"}, "dielectric constant κ": {"bar": "missed, with an error in a change of 37% (45% among films), against a bar of 15% and 90% for predicting no change", "least_change_taken_as_resolved": "57%"}, "Tauc gap": {"bar": "missed, with an error in a change of 23%, against a bar of 9% and 39% for predicting no change", "least_change_taken_as_resolved": "26%"}, "mean bond length": {"bar": "missed, with an error in a change of 2.7% among films, against a bar of 2% and 22% for predicting no change", "least_change_taken_as_resolved": "4%"}, "mean coordination number": {"bar": "missed, with an error in a change of 13% (15% among films), against a bar of 10% and 69% for predicting no change", "least_change_taken_as_resolved": "17%"}}}, "atoms_in_the_cell": {"Al": 2, "Hf": 5, "Nb": 9, "O": 68, "Ta": 13}, "density_g_per_cm3": 6.899, "youngs_modulus_gpa": 92.296, "mean_coordination": 5.759, "mean_bond_length_angstrom": 1.984, "formation_energy_ev_per_atom": -3.09, "static_dielectric_constant": 20.974, "refractive_index": 2.159, "tauc_gap_ev": 4.302, "bulk_modulus_gpa": 80.954, "shear_modulus_gpa": 35.228, "electronic_dielectric_constant": 4.461, "hse06_gap_between_levels_at_gamma_ev": 4.432, "failures": [], "structure_from_the_learned_potential": {"cubic_cell_side_angstrom": 10.84, "positions_angstrom": {"Al": [[8.042, 1.462, 4.125], [8.704, 6.532, 3.455]], "Hf": [[5.617, 3.465, 2.251], [2.126, 9.111, 8.083], [10.794, 4.285, 10.764], [2.629, 8.377, 4.496], [7.914, 5.456, 0.345]], "Nb": [[5.401, 6.424, 4.228], [4.722, 0.655, 4.351], [10.065, 1.947, 6.874], [7.202, 4.07, 5.661], [1.583, 7.103, 0.385], [1.543, 4.131, 7.546], [6.767, 2.84, 8.703], [5.055, 8.814, 1.836], [5.026, 0.239, 8.126]], "O": [[9.107, 10.632, 4.617], [3.149, 6.182, 10.831], [6.078, 5.384, 1.296], [0.899, 9.427, 4.04], [3.258, 1.742, 5.04], [3.239, 10.632, 8.934], [2.06, 8.74, 10.309], [5.884, 5.576, 6.103], [1.145, 5.024, 1.366], [9.178, 5.069, 9.611], [0.77, 0.14, 9.691], [0.608, 1.082, 6.032], [4.722, 4.857, 3.609], [8.711, 2.318, 5.58], [0.692, 1.373, 3.387], [6.668, 0.27, 4.336], [8.471, 7.013, 1.723], [10.151, 5.568, 3.504], [9.437, 0.579, 7.936], [2.59, 2.597, 7.995], [8.094, 9.442, 9.344], [7.019, 2.564, 1.281], [0.971, 10.478, 1.525], [0.644, 3.521, 5.941], [8.886, 7.878, 4.565], [8.432, 6.99, 7.765], [3.036, 7.329, 8.045], [6.501, 4.514, 9.845], [0.117, 9.01, 8.026], [8.924, 0.102, 0.215], [2.689, 1.669, 0.113], [4.244, 7.279, 5.629], [6.362, 8.355, 3.744], [7.999, 3.904, 7.62], [1.682, 4.158, 9.612], [1.76, 6.624, 4.679], [9.03, 1.356, 2.653], [2.965, 4.934, 6.576], [10.14, 8.737, 10.666], [4.286, 3.879, 0.466], [8.884, 5.085, 5.845], [7.199, 5.724, 3.951], [4.89, 2.086, 9.207], [9.345, 9.353, 2.292], [5.526, 9.347, 8.577], [9.142, 4.182, 1.2], [6.053, 3.027, 6.704], [4.151, 4.77, 8.862], [4.826, 0.218, 6.326], [10.599, 2.332, 0.306], [5.091, 7.6, 0.498], [0.381, 5.735, 7.611], [1.864, 3.915, 3.696], [4.714, 1.771, 2.863], [6.944, 3.016, 3.998], [3.821, 10.005, 1.061], [4.133, 7.485, 3.058], [6.723, 9.544, 1.328], [1.438, 7.379, 2.253], [0.257, 6.39, 10.294], [6.765, 0.945, 8.209], [4.011, 9.951, 3.702], [10.506, 3.281, 8.164], [7.202, 8.933, 6.588], [2.527, 9.306, 6.212], [5.608, 6.749, 8.714], [7.539, 7.342, 10.318], [8.157, 2.413, 9.801]], "Ta": [[8.827, 1.907, 0.792], [4.957, 5.701, 10.507], [7.051, 8.128, 8.482], [1.56, 2.333, 4.68], [3.298, 3.031, 9.817], [7.702, 9.241, 4.84], [2.192, 10.654, 0.167], [9.377, 5.393, 7.686], [1.093, 5.609, 3.229], [8.441, 8.812, 0.674], [4.243, 6.133, 7.301], [10.034, 10.081, 9.233], [10.58, 10.501, 3.155]]}}, "structure_relaxed_by_dft": {"cubic_cell_side_angstrom": 10.793, "positions_angstrom": {"Al": [[7.982, 1.408, 4.118], [8.691, 6.356, 3.543]], "Hf": [[5.513, 3.565, 2.262], [1.976, 9.105, 8.097], [0.043, 4.354, 10.698], [2.596, 8.408, 4.502], [7.821, 5.114, 0.449]], "Nb": [[5.374, 6.44, 4.203], [4.733, 0.679, 4.274], [9.989, 1.91, 6.855], [7.149, 4.039, 5.641], [1.613, 7.096, 0.4], [1.555, 4.088, 7.459], [6.709, 2.803, 8.644], [5.032, 8.826, 1.825], [4.97, 0.229, 8.058]], "O": [[9.086, 10.594, 4.615], [3.156, 6.158, 10.733], [5.956, 5.499, 1.328], [0.88, 9.436, 3.997], [3.233, 1.727, 4.907], [3.248, 10.602, 8.912], [2.113, 8.721, 10.29], [5.848, 5.588, 6.056], [1.247, 5.079, 1.345], [9.13, 5.007, 9.629], [0.835, 0.061, 9.542], [0.609, 1.076, 6.035], [4.621, 4.873, 3.603], [8.646, 2.293, 5.542], [0.535, 1.425, 3.354], [6.651, 0.182, 4.28], [8.459, 6.777, 1.769], [10.168, 5.447, 3.539], [9.364, 0.55, 7.931], [2.606, 2.588, 7.912], [8.007, 9.293, 9.486], [7.151, 3.129, 1.279], [0.951, 10.468, 1.48], [0.606, 3.521, 5.864], [8.875, 7.749, 4.583], [8.408, 6.927, 7.79], [2.942, 7.321, 7.982], [6.417, 4.479, 9.78], [10.782, 8.895, 8.088], [9.075, 0.238, 0.132], [2.66, 1.724, 0.104], [4.233, 7.317, 5.592], [6.367, 8.252, 3.729], [8.003, 3.798, 7.572], [1.706, 4.147, 9.519], [1.765, 6.629, 4.691], [8.864, 1.33, 2.588], [2.955, 4.915, 6.474], [10.073, 8.638, 10.723], [4.294, 3.874, 0.477], [8.818, 5.076, 5.826], [7.147, 5.563, 3.925], [4.858, 2.049, 9.159], [9.218, 9.245, 2.328], [5.513, 9.302, 8.487], [9.346, 4.136, 1.276], [5.948, 3.061, 6.723], [4.132, 4.774, 8.789], [4.81, 0.258, 6.249], [10.673, 2.351, 0.222], [4.986, 7.687, 0.428], [0.386, 5.701, 7.571], [1.908, 3.88, 3.641], [4.784, 1.733, 2.727], [6.81, 2.918, 4.043], [3.845, 10.077, 1.061], [4.106, 7.474, 3.011], [6.75, 9.428, 1.302], [1.405, 7.395, 2.267], [0.321, 6.399, 10.185], [6.742, 0.934, 8.181], [3.995, 9.911, 3.681], [10.472, 3.259, 8.111], [7.232, 8.874, 6.586], [2.443, 9.309, 6.225], [5.543, 6.739, 8.641], [7.391, 7.091, 10.327], [8.082, 2.446, 9.837]], "Ta": [[8.916, 2.03, 0.776], [4.984, 5.791, 10.429], [7.017, 8.055, 8.476], [1.512, 2.315, 4.622], [3.326, 3.087, 9.768], [7.735, 9.162, 4.827], [2.226, 10.663, 0.138], [9.353, 5.329, 7.687], [1.146, 5.603, 3.234], [8.375, 8.478, 0.739], [4.167, 6.146, 7.24], [9.92, 10.067, 9.319], [10.5, 10.446, 3.054]]}}, "run_times": ["melt and quench on the learned potential PET-MAD-S 1.6 (with VASP's single points, to correct its pressure), 6 runs (97 to 101 atoms): 6,293 to 7,910 s each on 4 vCPUs (AMD EPYC).", "r²SCAN+rVV10 relaxation in VASP, 6 runs (97 to 101 atoms): 368 to 1,012 s each on 16 vCPUs (AMD EPYC, Intel Xeon).", "r²SCAN response to a field in VASP, 4 runs (97 to 101 atoms): 1,106 to 3,997 s each on 16 vCPUs (AMD EPYC, Intel Xeon).", "r²SCAN+rVV10 force constants in VASP, 4 runs (97 to 101 atoms): 606 to 1,126 s each on 16 vCPUs (AMD EPYC).", "r²SCAN+rVV10 elastic constants in VASP, 6 runs (97 to 101 atoms): 772 to 1,915 s each on 16 vCPUs (AMD EPYC, Intel Xeon).", "HSE06 levels in VASP, 4 runs (97 to 101 atoms): 238 to 292 s each on 16 vCPUs (AMD EPYC, Intel Xeon).", "r²SCAN optical spectrum in VASP, 4 runs (97 to 101 atoms): 566 to 871 s each on 16 vCPUs (AMD EPYC, Intel Xeon)."]}